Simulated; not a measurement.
{"series": "CO* → C* + O* on γ-TiAl(110)", "what_changes": "the layer that covers the face", "about": "These values are gathered from the members' own records, and the series may have further members that aren't given here. A pair of members is compared in the methods that have both. The methods disagree on it if two put it in opposite orders, each by more than any stated margin, and it's otherwise too close to tell if one is within that margin. Signs are counted likewise. A percentage is null where the mean size is within the margin. Agreement between methods doesn't show that they're right.", "quantities": [{"quantity": "the top above the free molecule, in eV", "methods_and_checks": ["Plane-wave PAW DFT. rev-vdW-DF2 made the structures and vibrations, from starts that learned potentials proposed, and r²SCAN+rVV10, optB88-vdW and RPBE are single points on those structures. optB88-vdW is close kin to rev-vdW-DF2, so their agreement shows little. RPBE has no dispersion, so it binds large fragments too weakly, to the slab and to each other. A star marks what is adsorbed. Energies are electronic, with no zero-point energy unless they say so. PET-MAD ran with D3 dispersion. A covered cell keeps its whole layer, and no barrier to getting through that is counted. Against 15 barriers of small molecules on Ru, Rh, Ir and NiAl, derived from measurements (three are those of functionals that match molecular beams, one of them RPBE), the mean absolute error was 0.41 eV (46% of the mean size) in rev-vdW-DF2, 0.50 (55%) in r²SCAN+rVV10, 0.35 (39%) in optB88-vdW and 0.16 (18%) in RPBE. On average rev-vdW-DF2 put the 7 from the gas 0.56 eV (77%) too low, the 5 splittings on the surface 0.29 eV (31%) too low and the 3 recombinations 0.28 eV (22%) too high. In rev-vdW-DF2, 29 differences between them of over 0.2 eV (0.87 on average) were 58% off, and 86% had the right sign. So rev-vdW-DF2 missed our pass mark (0.2 eV and 25%, with differences under 50% off and 85% right in sign). RPBE met it. Trends between faces are barely tested. No measured case had a halogen, a precursor or a large ligand, or was on Mo or a silicide. That check is of clean faces. Among spectators only two values were checked, water's binding among O on Ru and CO's barrier to burning among O on Rh (with 0.44 of a layer, against the measured 0.5), and the mean absolute error was 0.18 eV (20% of the mean size) in rev-vdW-DF2, 0.33 (37%) in r²SCAN+rVV10, 0.18 (21%) in optB88-vdW and 0.27 (30%) in RPBE. These are too few for a pass."], "members": [{"member": "none", "rev-vdW-DF2": -1.25, "r²SCAN+rVV10": -1.32, "optB88-vdW": -1.29, "RPBE": -0.39}, {"member": "N*, 19 in the cell, or 13.9 a nm²", "note": "Its own record lists doubts. ", "r²SCAN+rVV10": -2.68, "optB88-vdW": -2.58, "RPBE": -2.51}, {"member": "Al*, 24 in the cell, or 17.5 a nm²", "rev-vdW-DF2": -0.63, "r²SCAN+rVV10": -0.62, "optB88-vdW": -0.76, "RPBE": 0.21}]}]}